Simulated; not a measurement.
{"step": "H2* + O* → OH* + H*", "face": "Ru(10-15)", "about": "Part of a network of reactions for the thermal atomic layer deposition of Ru on itself. The slab was cut from the crystal at rev-vdW-DF2's lattice (a = 2.711, c = 4.276 Å), and is 7.2 Å thick, with its lowest 50% of atoms held. It has narrow (0001) terraces, between steps of both close-packed sorts. In rev-vdW-DF2's tests of this slab with Cl, CO and an adatom, a finer k-mesh than the energies' moved an energy of adsorption by up to 0.01 eV (0.6%), a wider cell (where the site was the same) by 0.01 eV (0.6%), and more held layers by 0.13 eV (7.0%), where the percentages are of those energies' mean size.", "method": "Plane-wave PAW DFT in our DFT code. rev-vdW-DF2 made the structures and vibrations, from starts that learned potentials proposed, and r²SCAN+rVV10, optB88-vdW and RPBE are single points on those structures. optB88-vdW is close kin to rev-vdW-DF2, so their agreement shows little, and RPBE has no dispersion, so it binds large fragments too weakly. A star marks what is adsorbed. Each fragment is alone in its cell on a clean face, where a film that grows is crowded and rough. Energies are electronic, with no zero-point energy unless they say so. The slab is Ru80, with its lowest 40 atoms held, in a cell of 1.35 nm² by 22.5 Å, with a dipole correction. Its k-mesh is 2×2 shifted for structures and 3×3 for energies, which are extrapolated from a Gaussian smearing of 0.2 eV. Each energy had a search for lower electronic states. rev-vdW-DF2's also tested for a magnet, and the other methods have spin only where it found one. Wavenumbers are with the slab held still, so by the reduced mass the stretch of a bond to one of its atoms is too low, by up to about half where that atom is much the lighter. Reactants and products are each at their lowest found, and apart, from runs that aren't among those timed here. For a metal complex that any cycle doses, a whole silane, H2, O2, O3 and N2O, that is only among the forms in which it lands from the gas. Atoms count as bonded within 1.22 times the sum of their covalent radii plus 0.1 Å, and hollows of different stacking aren't told apart.", "search": "The learned potential PET-MAD began 18 scans and 40 guesses with the bonds half made, and refined the lowest, which it also tried at 24 other places. Another learned potential climbed from 32 copies of the lowest tops. DFT tried 2 of the lowest paths, and a lower one may exist. Moves between sites and conformers are taken to be faster than the step. One calculator jumped between all these structures, which is the likely cause of any warning on its trajectory's energy.", "known_errors": ["Against 15 barriers of small molecules on Ru, Rh, Ir and NiAl, derived from measurements (three are those of functionals that match molecular beams, one of them RPBE), the mean absolute error was 0.41 eV (46% of the mean size) in rev-vdW-DF2, 0.50 (55%) in r²SCAN+rVV10, 0.35 (39%) in optB88-vdW and 0.16 (18%) in RPBE. On average rev-vdW-DF2 put the 7 from the gas 0.56 eV (77%) too low, the 5 splittings on the surface 0.29 eV (31%) too low and the 3 recombinations 0.28 eV (22%) too high. In rev-vdW-DF2, 29 differences between them of over 0.2 eV (0.87 on average) were 58% off, and 86% had the right sign. So rev-vdW-DF2 missed our pass mark (0.2 eV and 25%, with differences under 50% off and 85% right in sign). RPBE met it. Trends between faces are barely tested. No measured case had a halogen, a precursor or a large ligand, or was on Mo or a silicide.", "A random 162 steps were searched again on PET-MAD alone, about three times as hard and from another seed. In rev-vdW-DF2 its top was over 0.1 eV lower (about 14% of a typical barrier) in 24, and that much higher in 11. Only 10 of the lower ones were converged saddles that lead to the products, and those were at most 0.5 eV lower.", "As a test of the program alone, VASP made r²SCAN+rVV10 single points on the same structures for 1099 steps of smaller fragments without spin. Its barriers differed from our DFT code's by a mean 0.004 eV (0.6% of their mean size), and by at most 0.03."], "outcome": "The top is a saddle that was converged on DFT's forces, with a negative curvature along its mode. DFT relaxations from its two sides gave the structures before and after it. Those could stop at 0.05 eV/Å, so either may be a shelf and no true minimum.", "top_above_the_reactants_eV": {"rev-vdW-DF2": 0.91, "r²SCAN+rVV10": 0.95, "optB88-vdW": 0.95, "RPBE": 1.0, "range": "0.09 eV, 9% of their mean size (0.04 eV without RPBE)"}, "reaction_energy_eV": {"rev-vdW-DF2": -0.28, "r²SCAN+rVV10": -0.32, "optB88-vdW": -0.29, "RPBE": -0.3, "range": "0.04 eV, 13% of their mean size (0.04 eV without RPBE)", "signs": "agree"}, "rates": {"about": "By transition-state theory, at kT/h over the highest in free energy of the top and the two sides, with no tunnelling, diffusion or count of equivalent paths. Where two fragments meet, a constant is per site, and is to be multiplied by both coverages. The adsorbate's atoms vibrate harmonically on a rigid slab, with imaginary modes and those under 50 cm⁻¹ raised to that, which understates the entropy of what is loosely bound.", "°C": [200, 300, 400], "forward": {"rev-vdW-DF2_zero_point_change_to_the_top_eV": -0.02, "rev-vdW-DF2_prefactor_over_the_top_at_300_°C_per_s": "1.1e+12", "log10_rate_constant_per_s": {"rev-vdW-DF2": [2.6, 4.2, 5.4], "r²SCAN+rVV10": [2.1, 3.8, 5.0], "optB88-vdW": [2.2, 3.9, 5.1], "RPBE": [1.6, 3.4, 4.7], "range": [1.0, 0.8, 0.7], "range_without_RPBE": [0.5, 0.4, 0.4]}}, "backward": {"rev-vdW-DF2_zero_point_change_to_the_top_eV": -0.13, "rev-vdW-DF2_prefactor_over_the_top_at_300_°C_per_s": "2.3e+12", "log10_rate_constant_per_s": {"rev-vdW-DF2": [1.0, 3.0, 4.4], "r²SCAN+rVV10": [0.2, 2.3, 3.8], "optB88-vdW": [0.5, 2.6, 4.0], "RPBE": [-0.2, 2.0, 3.5], "range": [1.2, 1.0, 0.9], "range_without_RPBE": [0.8, 0.7, 0.6]}}}, "in_rev-vdW-DF2": {"apart": {"H2*": "H to 1 Ru (×2)", "O*": "O to 2 Ru", "H*": "H to 2 Ru", "OH*": "O to 2 Ru"}, "along_the_path": {"before": {"eV_against_the_top_on_the_structures_mesh": -0.77, "parting_H1–H2_Å": 0.89, "forming_H2–O3_Å": 2.83, "bonded": "H to 1 Ru (×2); O to 2 Ru"}, "top": {"eV_against_the_top_on_the_structures_mesh": 0.0, "parting_H1–H2_Å": 1.05, "forming_H2–O3_Å": 1.34, "bonded": "H to 1 Ru; O to 2 Ru"}, "after": {"eV_against_the_top_on_the_structures_mesh": -0.66, "parting_H1–H2_Å": 2.38, "forming_H2–O3_Å": 0.98, "bonded": "H to 1 Ru; O to 2 Ru"}}, "at_the_top": {"bonds_to_the_slab_Å": {"H1–Ru(s)": [1.75], "O3–Ru(s)": [1.99, 1.99]}, "bader_charge_e": -0.8, "bader_charges_e": {"H1": -0.24, "H2": 0.34, "O3": -0.91}, "work_function_eV": {"clean": 4.87, "with_it": 5.03}, "d_band_centre_of_the_bonded_atoms_when_clean_eV": -1.42, "largest_move_of_a_slab_atom_Å": 0.1, "wavenumbers_cm-1": "1374i 216 338 460 523 862 930 1253 1658", "structure_Å": "H1 0.00 0.00 0.97; H2 -1.01 -0.11 1.20; O3 -2.32 -0.26 1.42; Ru(s) -0.37 -0.04 -0.74; Ru(s) -2.34 -1.70 0.06; Ru(s) -2.65 1.15 0.05"}}, "run_times": ["a search for a fragment's poses with the learned potential PET-MAD (82 atoms): 436 s on 16 vCPUs (Intel Xeon).", "a search for a step's saddles with the learned potential PET-MAD (83 atoms): 1,277 s on 16 vCPUs (AMD EPYC).", "rev-vdW-DF2 search for a saddle and its ends in our DFT code, with the learned potential PET-MAD choosing the steps (83 atoms): 652 s on 16 vCPUs (AMD EPYC).", "rev-vdW-DF2 relaxation of a slab in our DFT code (80 atoms): 45 s on 16 vCPUs (AMD EPYC).", "rev-vdW-DF2 single point on a slab in our DFT code, with a search for lower electronic states, 3 runs (80 to 83 atoms): 29 to 407 s each on 16 vCPUs (AMD EPYC).", "r²SCAN+rVV10 single point on a slab in our DFT code, with a search for lower electronic states, 2 runs (80 to 83 atoms): 156 to 418 s each on 16 vCPUs (AMD EPYC, Intel Xeon).", "optB88-vdW single point on a slab in our DFT code, with a search for lower electronic states, 2 runs (80 to 83 atoms): 54 to 132 s each on 16 vCPUs (AMD EPYC, Intel Xeon).", "RPBE single point on a slab in our DFT code, with a search for lower electronic states, 2 runs (80 to 83 atoms): 37 to 93 s each on 16 vCPUs (AMD EPYC).", "searches for saddles and their ends with a learned potential, and not DFT (83 atoms): 26 s on one shared H100.", "rev-vdW-DF2 force constants of an adsorbate by finite differences in our DFT code (83 atoms): 296 s on 16 vCPUs (AMD EPYC)."]}